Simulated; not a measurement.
{"formula": "Na2SrPuSe4", "space_group": "P2/m", "property": "refractive index and optical absorption", "method": {"name": "r²SCAN+rVV10 by independent particles, moved to HSE06's gap, without excitons, local fields, phonons or spin–orbit coupling", "program": "dft", "known_error": "In our test on PbTe, whose gap spin–orbit coupling nearly closes, this method falsely made it a solar cell of 28% efficiency."}, "notes": ["In a magnet one shift for all transitions is crude, and those within an ion's own shell, which colour many such crystals, are missing. With Pu, spin–orbit coupling could lower the edge by anything from almost nothing to about 1.2 eV, and no value from this spectrum is corrected for that. If p, d or f levels of Pu form a band edge, spin–orbit coupling mixes them, which can brighten a weak or forbidden transition, though not one that parity forbids, and can shrink the spread between polarisations. r²SCAN+rVV10 misplaces the f levels of Pu, so the transitions from or to them are unreliable.", "Spin–orbit coupling, which is left out, splits a partly filled f shell, and may change the gap and this spectrum markedly.", "The onsets share the error of HSE06's gap. We have no test on such magnets, and in our tests on four magnetic dioxides of actinides HSE06 missed the measured gap by 0.3 eV on average.", "The remaining notes are on the crystal's structure and ground state.", "A partly filled 5f shell has several states in r²SCAN, and a calculation can end in one that is up to 0.1 eV per atom above the lowest, with another gap and another ranking of the magnetic orders.", "r²SCAN puts the filled 5f levels of plutonium too high and the empty ones too low, so the real gap may be much wider than r²SCAN's.", "The ground state's two gaps alone don't show whether spin–orbit coupling has inverted the bands.", "With spin–orbit coupling a gap in r²SCAN+rVV10 is usually too narrow, unless the bands are inverted, so it needn't be nearer the real one than the gap without.", "r²SCAN+rVV10 can choose the wrong magnetic order, or give one to a crystal that really has none."], "caution": "Some of these results are doubtful; see the notes after them.", "values": {"refractive_index_at_long_wavelengths": 2.54, "electronic_permittivity": 6.43, "refractive_index_at_589_nm": 2.35, "refractive_index_at_589_nm_by_polarisation": {"at 17° from c": 2.19, "at 37° from a": 2.46, "along b": 2.5}, "birefringence_at_long_wavelengths": 0.32, "birefringence_at_589_nm": 0.306, "abbe_number": null, "onset_of_direct_absorption_at_1_per_μm_eV": 1.34, "onset_above_band_gap_eV": 0.25, "onset_of_direct_absorption_at_10_per_μm_eV": 1.76, "direct_absorption_at_589_nm_per_μm": 15, "efficiency_of_an_ideal_solar_cell_0.5_μm_thick_by_direct_absorption_percent": 25.4}, "structure": {"cell": {"a": 7.235, "b": 4.269, "c": 7.41, "beta": 109.55}, "sites": [["Na", "1a", 0, 0, 0], ["Na", "1f", 0, 0.5, 0.5], ["Sr", "1e", 0.5, 0.5, 0], ["Pu", "1g", 0.5, 0, 0.5], ["Se", "2m", 0.2607, 0, 0.7287], ["Se", "2n", 0.2661, 0.5, 0.2741]], "relaxed_in": "r²SCAN+rVV10", "starting_structure": "a calculated one from the Alexandria database"}, "ground_state": {"method": "r²SCAN+rVV10", "program": "dft", "energy_above_hull_meV_per_atom": 33, "magnetic_order": "antiferromagnetic"}, "notes_on_the_results": {"notes": ["Spin–orbit coupling takes much of r²SCAN+rVV10's gap, so this spectrum, which lacks it, may be far from the real one.", "Every transition is moved up by 0.57 eV, which makes the least direct gap 1.34 eV, as in HSE06. The band gap in HSE06 is 1.09 eV, and without phonons nothing is absorbed between the two.", "The transition across r²SCAN+rVV10's least direct gap is weak: its Kane energy 2|p|²/m is 0.04 eV, as a mean over polarisations. No transition at that point up to 3.0 eV higher has a mean Kane energy of 1 eV.", "Some polarisation reaches 1 per μm at 1.34 eV, and at 1.47 eV all of them do, a spread of 0.13 eV. The first polarisation lies along b and the last perpendicular to the bc plane, 90° apart.", "Up to 8 eV, the mean ε₂, smoothed by 0.1 eV, has a peak of 3.5 at 2.0 eV.", "Light of 589 nm lies above the direct gap, so the index there is the real part of a complex one, which we haven't tested and which can change fast with the wavelength. The mean index doesn't rise from 656 nm to 486, where it is 2.68 and 2.45, so it has no Abbe number.", "Sunlight (AM1.5G) offers 44.3 mA/cm² above the band gap of 1.09 eV, of which a film 500 nm thick on a mirror, with no reflection at its front, absorbs 34.6 by direct transitions. With only the radiative loss of a perfect absorber with that gap, a film's efficiency would be 25.4%.", "The remaining notes are on the crystal's structure and ground state.", "The ground state's moments on plutonium are the spins alone, without the orbital moments that spin–orbit coupling brings. The real moments on plutonium, and their order, may be quite different, or they may vanish."]}, "run_times": {"this_property": ["HSE06 single point with band energies, 2 runs (16 atoms, 18 k-points, bands at 8 k-points, spin-polarised): 16 to 19 min each on 16 vCPUs (Intel Xeon).", "PBEsol+U single point, 2 runs (16 atoms, 6 k-points, spin-polarised): 26 s to 4.1 min each on 4 vCPUs (Intel Xeon).", "PBEsol+U search for the lowest filling of the orbitals (16 atoms, 6 k-points, spin-polarised, light settings): 4.5 min on 4 vCPUs (Intel Xeon).", "r²SCAN+rVV10 single point with independent-particle optics, 2 runs (16 atoms, 100 k-points, spin-polarised): 1.9 min (1 k-point for the optics, 59 empty bands) and 60 min (112 empty bands, k·p interpolation between the k-points) on 16 vCPUs (Intel Xeon).", "Together these used 26 vCPU-hours."]}}